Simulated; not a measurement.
{"formula": "Y3Sc3IrTe2", "space_group": "P-62m", "property": "relaxed structure and formation energy", "method": {"name": "r²SCAN", "program": "dft", "known_error": "On compounds other than oxides and halides in our tests, it missed measured formation enthalpies by 0.06 eV per atom and volumes by 1.6% on average. Its competing phases and elements may have used one too. Put on one zero, their energies agreed within 0.13 meV per atom in nine of ten, but about one magnetic run in fifty ended in another state."}, "notes": ["A learned potential took the relaxation's first steps, and DFT finished it. No distortion of lower symmetry was looked for, except any that an order of spins or orbitals brings, so the crystal may be unstable against one.", "The values with spin–orbit coupling rest on a further run, with no atom moved and the spins started along c. All the others leave it out.", "The hull is built from a list of measured and predicted phases of these elements, in the same method. Most of those were relaxed by a learned potential and then loosely by DFT, which in a few left the potential's cell as it was.", "In our tests the cohesive energies of 22 transition metals missed by 0.4 eV per atom on average, and a compound carries its elements' errors in proportion.", "The states at the Fermi level are averaged over about 0.1 eV.", "Our list of phases has no other structure of this formula, so none was compared."], "caution": "Some of these results are doubtful; see the notes after them.", "values": {"formation_energy_eV_per_atom": -0.999, "energy_above_hull_meV_per_atom": 8, "cohesive_energy_eV_per_atom": 5.01, "band_gap_eV": 0.0, "states_at_fermi_level_per_eV_per_atom": 0.76, "unenhanced_sommerfeld_coefficient_mJ_per_K2_per_mol_of_atoms": 1.8, "density_g_per_cm3": 6.37, "volume_Å3_per_atom": 24.58, "magnetic_order": "ferromagnetic", "kind_of_order_is_decided_in_this_method": false, "net_moment_μB_per_formula_unit": 1.15, "formation_energy_with_spin_orbit_eV_per_atom": -0.994, "band_gap_with_spin_orbit_eV": 0.0, "states_at_fermi_level_with_spin_orbit_per_eV_per_atom": 0.81, "dimensions_of_bonding": 3, "is_polar": false, "nearest_neighbours_Å": {"Sc–Ir": 2.72, "Y–Ir": 3.11, "Sc–Te": 3.15}, "neighbours": {"Y": "1 Ir at 3.11 Å, 4 Te at 3.18 Å and 6 Sc (4 at 3.37 and 2 at 3.64 Å)", "Sc": "2 Ir at 2.72 Å (95° apart), 2 Te at 3.15 Å, 2 Sc at 3.17 Å and 6 Y (4 at 3.37 and 2 at 3.64 Å)", "Ir": "6 Sc at 2.72 Å and 3 Y at 3.11 Å", "Te": "3 Sc at 3.15 Å and 6 Y at 3.18 Å"}, "lowest_mixture_of_other_formulas": [{"formula": "Y3Te2", "space_group": "Pnma", "share_of_atoms": 0.556, "formation_energy_eV_per_atom": -1.254, "structure_is_from": "Alexandria"}, {"formula": "Sc11Ir4", "space_group": "Fm-3m", "share_of_atoms": 0.417, "formation_energy_eV_per_atom": -0.746, "structure_is_from": "the Materials Project"}, {"formula": "Sc", "share_of_atoms": 0.028}], "energy_above_that_mixture_meV_per_atom": 8}, "structure": {"cell": {"a": 7.971, "c": 4.021}, "sites": [["Y", "3f", 0.3898, 0, 0], ["Sc", "3g", 0.7705, 0, 0.5], ["Ir", "1a", 0, 0, 0], ["Te", "2d", "1/3", "2/3", 0.5]], "relaxed_in": "r²SCAN", "before_relaxation": {"source": "a calculated one from the Open Quantum Materials Database", "space_group": "P-62m", "cell": {"a": 7.977, "c": 3.976}, "sites": [["Y", "3f", 0.3925, 0, 0], ["Sc", "3g", 0.7672, 0, 0.5], ["Ir", "1a", 0, 0, 0], ["Te", "2d", "1/3", "2/3", 0.5]]}}, "notes_on_the_results": {"notes": ["Through its 4 Te, Y shares edges with 6 Y, and corners with 8 Y (Y–Te–Y 134°). That count leaves out Sc and Ir.", "The formation energy is relative to hcp Y (ferromagnetic in r²SCAN, unlike the real metal; the moments lower that metal by about 40 meV per Y atom), hcp Sc (ferromagnetic in r²SCAN, unlike the real metal; the moments lower that metal by about 40 meV per Sc atom), fcc Ir and trigonal Te.", "The magnetic order is undecided, since the lowest states are too close to rank with confidence. DFT often gives a metal weak moments that the real one lacks, so this one's may not be real."]}, "run_times": {"relaxation_and_ground_state": ["The learned potential PET-MAD, first guess at the structure, which DFT may not use (9 atoms): 16 s on 4 vCPUs (AMD EPYC).", "r²SCAN single point, 7 runs (9 atoms): from 18 s (250 k-points, light settings) to 64 s (250 k-points, spin-polarised, light settings) on 4 vCPUs (AMD EPYC), summing to 4.2 min.", "r²SCAN single point, 5 runs (spin-polarised): from 27 s (9 atoms, 588 k-points) to 84 s (18 atoms, 180 k-points, light settings) on 16 vCPUs (AMD EPYC), summing to 4.5 min.", "r²SCAN relaxation, 2 runs (9 atoms, spin-polarised): 21 s (225 k-points, 4 steps) and 33 s (588 k-points, 3 steps) on 16 vCPUs (AMD EPYC).", "r²SCAN single point with band energies (9 atoms, 588 k-points, bands at 120 k-points, spin-polarised): 41 s on 16 vCPUs (AMD EPYC).", "r²SCAN single point with density of states (9 atoms, 112 k-points, 896-point k-mesh for the density of states, spin-polarised): 16 s on 16 vCPUs (AMD EPYC).", "r²SCAN+SOC single point with density of states (9 atoms, 112 k-points, 896-point k-mesh for the density of states): 1.7 min on 16 vCPUs (AMD EPYC).", "Together these used 2.5 vCPU-hours."]}}